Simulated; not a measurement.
{"formula": "SrO", "space_group": "Fm-3m", "property": "a calculation that gave no result", "of": {"calculation": "a search for hops in a learned potential", "settings": {"ion": "O", "by": "interstitial"}}, "method": {"name": "a search for hops in a learned potential, for the crystal as relaxed in r²SCAN", "program": "UPET 0.3.1, and the DFT code"}, "notes": ["The remaining notes are on the crystal's structure and ground state.", "The gap in r²SCAN is typically 20 to 30% too narrow, by our tests."], "caution": "The crystal's structure or ground state is in some doubt; see the notes after the results.", "structure": {"cell": {"a": 5.16}, "sites": [["Sr", "4a", 0, 0, 0], ["O", "4b", 0.5, 0.5, 0.5]], "relaxed_in": "r²SCAN", "starting_structure": "a measured one from the Crystallography Open Database"}, "ground_state": {"method": "r²SCAN", "program": "dft", "energy_above_hull_meV_per_atom": 0, "magnetic_order": "none"}, "notes_on_the_results": {"notes": ["No barrier is given for interstitial O, since the search in the learned potential failed to reach the saddle of a hop that may decide the barrier, and a second search, in PET-OMat, gave no sound path either. So DFT had no sound path to calculate. The search ran in the learned potential PET-MAD, in a supercell of 54 atoms that repeats every 10.9 Å, with the crystal's lattice held. The interstitial and its saddles were then relaxed again in a cell of 324 atoms (19.0 Å), whose energies are given. The potential has no notion of charge. The interstitial is at (0.36, 0.50, 0.50), with 1 O at 1.40 Å. Energies are counted from the interstitial's lowest form. The lowest hops are one of 0.70 Å along ⟨100⟩, with its saddle at 0.13 eV; one of 3.19 Å, at 1.31 eV; another of 3.19 Å, at 1.38 eV. Of 19 candidate hops, 9 were followed to a saddle, and 6 of those proved to be several hops in a row. As the potential relaxes them, without DFT, the hops that it followed to a saddle cross the crystal in all three directions at 1.31 eV, which is at best an upper limit. That figure doesn't count as a value. Halfway along, and roughly relaxed by the potential in the smaller cell, one hop whose saddle wasn't reached lies at 0.30 eV. The search broke down there, so that is no result. Its band had its highest image at 2.14 eV when given up, which is no result either. The search was then repeated with PET-OMat as the potential. As the potential relaxes them, without DFT, the hops that it followed to a saddle cross the crystal in all three directions at 0.32 eV, which fails a check and may be far off. That figure doesn't count as a value. Halfway along, and roughly relaxed by the potential in the smaller cell, one hop whose saddle wasn't reached lies at 0.71 eV. The search broke down there, so that is no result. Its band had its highest image at 17.09 eV when given up, which is no result either. Every barrier, place, length and energy here, but the perfect crystal's, comes from structures that the learned potential relaxed and DFT didn't. Fixed settings of the search for hops, unless a run says otherwise: BFGS relaxes the defect's forms to 0.015 eV/Å or for 150 steps, whichever comes first. A band starts with 5 to 9 images between its ends, and has springs of 1 eV/Å² and the improved tangent. FIRE moves it to 0.3 eV/Å or for 25 steps, and then, with its top image climbing and looser limits for the others, to 0.04 eV/Å or for 80 steps. A band that passes a resting place is split there. A top image that hasn't settled is then moved on its own, by BFGS. A hop is given up if its ends relax to other places, if over 0.12 eV/Å is left on its top image, or if an atom jumps over 2.2 Å between images. In a larger cell BFGS relaxes each form and saddle to 0.01 eV/Å or for 110 steps, with a saddle kept from moving along its band. Any band still running 120 minutes into the search is stopped, and so is any relaxation at 180 minutes. Within one search, any second potential only recalculates the energies, with no atom moved, and its figures aren't given here.", "The remaining notes are on the crystal's structure and ground state.", "Learned potentials relaxed some other structures of this formula and put them higher, and DFT didn't calculate them, so one may still be lower."]}, "run_times": {"this_calculation": ["The learned potential PET-MAD, relaxations and nudged elastic bands for an interstitial's hops (55 atoms, at least 9 paths, minima and saddles relaxed again with 325 atoms): 45 min on 16 vCPUs (AMD EPYC).", "The learned potential PET-OMat, relaxations and nudged elastic bands for an interstitial's hops (55 atoms, at least 9 paths, minima and saddles relaxed again with 325 atoms): 22 min on 16 vCPUs (Intel Xeon).", "Together these used 18 vCPU-hours."]}}